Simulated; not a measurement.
{"formula": "Hf2RuAl3", "space_group": "P6_3/mmc", "property": "magnetic moments under pressure", "method": {"name": "r²SCAN, from cells of slightly less and more volume with the shape and atoms relaxed, at 0 K", "program": "dft", "known_error": "In our tests of r²SCAN on three strongly magnetic metals, the net moment's fall with pressure was within 12% of the measured one in two of them, but three times too small in YFe₂, and in 29 crystals whose d ln m/d ln V was 1 or more, another meta-GGA found no magnetic order in half, and typically differed by a factor of two in the rest."}, "notes": ["The values leave out spin–orbit coupling."], "caution": "The crystal's structure or ground state is in some doubt; see the notes after the results.", "values": {"log_moment_slope_with_log_volume": 2.01, "hydrostatic_bulk_modulus_GPa": 155}, "structure": {"cell": {"a": 5.233, "c": 8.441}, "sites": [["Hf", "4f", "1/3", "2/3", 0.0562], ["Ru", "2a", 0, 0, 0], ["Al", "6h", 0.8333, 0.6666, 0.25]], "relaxed_in": "r²SCAN", "starting_structure": "a calculated one, made by putting other elements into a structure from the Materials Project or the Crystallography Open Database and relaxing it with the learned potential PET-OMat"}, "ground_state": {"method": "r²SCAN", "program": "dft", "energy_above_hull_meV_per_atom": 0, "magnetic_order": "ferromagnetic", "kind_of_order_is_decided_in_this_method": false}, "notes_on_the_results": {"notes": ["With 2% less and more volume (steps of 0.02 in ln V), and the shape and atoms relaxed, in the same magnetic order, the pressure changes by +3.22 and −2.97 GPa, which is a bulk modulus of 155 GPa. Each 1% of volume changes a by 0.35% and c by 0.29%.", "The integral of the spin density's size, which is 0.09 μB per atom, changes by −3.94% when squeezed and by +4.09% when stretched, so d ln m/d ln V is 2.01. The net moment changes by −0.014 and +0.015 μB per formula unit.", "The remaining notes are on the crystal's structure and ground state.", "The magnetic order is undecided, since the lowest states are too close to rank with confidence. DFT often gives a metal weak moments that the real one lacks, so this one's may not be real."]}, "run_times": {"this_property": ["r²SCAN relaxation in a fixed cell, 5 runs (12 atoms, 600 k-points, spin-polarised): from 15 s (1 step) to 35 s (3 steps) on 16 vCPUs, summing to 2.0 min."]}}